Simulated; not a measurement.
{"material": "amorphous Si₀.₉Zr₀.₁O₁.₂₂N₀.₅₂ on 4H-SiC", "family": "amorphous insulators on GaN and silicon carbide", "design": {"channel": "4H-SiC", "host": "Si", "guest": "Zr", "share": 0.1, "nitrogen": 0.3}, "what": "one cell of amorphous Si₀.₉Zr₀.₁O₁.₂₂N₀.₅₂", "formula": "Zr4N22O51Si38", "method": "Quenched from the melt with the learned potential PET-MAD, which also gave the vibrations, and relaxed with its cell in r²SCAN (our DFT code). The gap with vibrations is from one snapshot, so its difference from the gap at rest is noisy. A gap is at Γ. It passes over one filled level for every 20 anions, and up to as many empty ones that are spread over fewer than ten atoms. The optical permittivity is from r²SCAN in VASP.", "check_against_measurements": {"summary": "Barriers for holes were compared with 18 photoemission values from three groups, mostly of simple oxides on GaN. A change of insulator within one group's values was 0.63 eV off, against 1.03 eV for predicting no change, but among the metal oxides alone it was hardly better than predicting no change. Barriers for electrons failed the same check (1.6 eV off, no better than no change), and oxynitrides, the interface's own dipole and the other properties are unchecked.", "properties": {"barrier for holes": {"bar": "missed, with an error in a change of 0.63 eV, where 0.5 was allowed and predicting no change gives 1.03", "least_change_taken_as_resolved": "0.65 eV"}}, "failed": {"barrier for electrons": "an error in a change of 1.63 eV, against a bar of 0.50 and 1.60 for predicting no change"}}, "known_limit": "Against 12 measured cases on GaN and SiC, ten of this method's conduction edges were within about 0.8 eV, as often high as low. MgO's was about 3 eV too low, and that of an oxide of Al and Ti 1.5 eV too high. So a change in the barrier for electrons between insulators was no better than predicting none.", "caveats": ["By our own rule, a cell is partly crystallised if its cations' strongest Bragg peak is over half a perfect crystal's. Glassy ones have 0.15 to 0.4 of it, and some lie between.", "The hybrid's gaps of these glasses can miss those of real films by about 2 eV either way. Silica's is 9.9 eV against a measured 8.9 (Afanas'ev and Stesmans, 2000), and MgO's barriers on GaN are 2.3 eV for holes and 0.1 for electrons, against a measured 1.2 and 2.8 (Supardan and colleagues, 2019)."], "quench_ps": 13.8, "partly_crystallised": false, "density_g_cm3": 2.844, "optical_permittivity_zz": 2.896, "gap_ev": {"r2scan": 4.111, "hse06": 5.111, "dielectric_dependent_pbe0": 6.748, "dielectric_dependent_pbe0_with_vibrations": 6.466}, "cations": {"Si": {"anions_around": 4.0, "median_bond_angstrom": 1.652}, "Zr": {"anions_around": 7.25, "median_bond_angstrom": 2.219}}, "largest_force_left_ev_angstrom": 0.041, "structure_from_learned_potential": {"lattice_angstrom": [[11.478, 0.0, 0.0], [0.0, 11.478, 0.0], [0.0, 0.0, 11.478]], "sites_fractional": [["N", 0.2638, 0.9923, 0.9681], ["O", 0.9246, 0.3931, 0.6502], ["O", 0.0697, 0.2023, 0.7428], ["N", 0.5899, 0.9871, 0.1645], ["Si", 0.8651, 0.515, 0.6032], ["Si", 0.3517, 0.0916, 0.8944], ["Si", 0.6705, 0.6998, 0.977], ["Si", 0.4682, 0.5388, 0.0764], ["N", 0.6931, 0.4108, 0.3813], ["O", 0.255, 0.0987, 0.3785], ["O", 0.0037, 0.9137, 0.2229], ["Si", 0.1076, 0.2338, 0.1788], ["O", 0.5898, 0.7187, 0.627], ["O", 0.5759, 0.6261, 0.0454], ["Si", 0.4866, 0.3048, 0.9272], ["Si", 0.3644, 0.1664, 0.1385], ["Si", 0.4761, 0.6407, 0.3156], ["O", 0.835, 0.2743, 0.0548], ["O", 0.0228, 0.7297, 0.0661], ["Si", 0.9283, 0.9631, 0.5435], ["O", 0.0359, 0.0415, 0.5812], ["Si", 0.947, 0.3501, 0.0048], ["O", 0.0274, 0.1216, 0.1442], ["Si", 0.4529, 0.3902, 0.6558], ["O", 0.4634, 0.4164, 0.0102], ["N", 0.8991, 0.6389, 0.667], ["Si", 0.9485, 0.2813, 0.7395], ["O", 0.4681, 0.1856, 0.2431], ["O", 0.8434, 0.7722, 0.2548], ["O", 0.6238, 0.8881, 0.7638], ["N", 0.6674, 0.8358, 0.0331], ["O", 0.9109, 0.8869, 0.6686], ["O", 0.657, 0.6789, 0.8399], ["Si", 0.065, 0.5572, 0.3881], ["O", 0.9088, 0.5274, 0.4486], ["N", 0.2213, 0.768, 0.9329], ["N", 0.0763, 0.3365, 0.0797], ["O", 0.7077, 0.8984, 0.3787], ["O", 0.9485, 0.3426, 0.8664], ["Si", 0.9292, 0.0345, 0.1919], ["Si", 0.3267, 0.9898, 0.4281], ["Si", 0.5982, 0.0196, 0.8075], ["O", 0.6404, 0.1144, 0.3628], ["Zr", 0.2079, 0.1089, 0.6424], ["N", 0.253, 0.2339, 0.1976], ["O", 0.3315, 0.0108, 0.5658], ["O", 0.2491, 0.8761, 0.3949], ["N", 0.5748, 0.7502, 0.2567], ["Si", 0.7516, 0.033, 0.3942], ["O", 0.4633, 0.0231, 0.8402], ["Si", 0.3719, 0.7397, 0.945], ["Si", 0.6999, 0.3228, 0.0563], ["Zr", 0.5302, 0.3636, 0.3134], ["O", 0.0854, 0.2564, 0.3186], ["N", 0.801, 0.0399, 0.5325], ["O", 0.6359, 0.1038, 0.7015], ["O", 0.2941, 0.1546, 0.7841], ["O", 0.4688, 0.329, 0.7879], ["Si", 0.5351, 0.0621, 0.2824], ["Si", 0.781, 0.5275, 0.3669], ["O", 0.7983, 0.6651, 0.0303], ["Si", 0.8197, 0.5384, 0.0913], ["O", 0.631, 0.3118, 0.1765], ["Si", 0.1701, 0.9081, 0.8888], ["O", 0.8096, 0.5424, 0.2303], ["O", 0.4971, 0.5257, 0.6725], ["N", 0.9474, 0.4954, 0.0443], ["O", 0.1854, 0.2539, 0.5166], ["Si", 0.5701, 0.759, 0.7603], ["O", 0.5176, 0.5973, 0.4466], ["N", 0.4024, 0.1936, 0.9936], ["N", 0.0833, 0.7078, 0.3393], ["Si", 0.7569, 0.1416, 0.6363], ["Si", 0.7119, 0.7704, 0.3224], ["O", 0.0314, 0.9304, 0.9361], ["O", 0.3413, 0.6857, 0.3227], ["Si", 0.6673, 0.3702, 0.5239], ["O", 0.456, 0.9824, 0.3679], ["N", 0.2218, 0.8126, 0.1631], ["O", 0.1722, 0.575, 0.0957], ["O", 0.368, 0.6126, 0.0062], ["Si", 0.9722, 0.8096, 0.3157], ["Si", 0.2258, 0.7682, 0.3081], ["Si", 0.8861, 0.7599, 0.7278], ["Si", 0.0703, 0.4813, 0.1267], ["Si", 0.1619, 0.7142, 0.0642], ["Si", 0.3097, 0.9158, 0.0911], ["N", 0.4288, 0.832, 0.053], ["N", 0.8601, 0.1618, 0.7364], ["N", 0.1546, 0.9636, 0.7546], ["Zr", 0.9939, 0.0332, 0.7795], ["Si", 0.6929, 0.9849, 0.052], ["O", 0.7436, 0.2596, 0.5619], ["N", 0.7139, 0.501, 0.5887], ["Si", 0.224, 0.2349, 0.3577], ["N", 0.4767, 0.5195, 0.2252], ["N", 0.1546, 0.5051, 0.4826], ["O", 0.9436, 0.8695, 0.4408], ["O", 0.8621, 0.7989, 0.8572], ["N", 0.835, 0.9953, 0.0858], ["Si", 0.2375, 0.3917, 0.5103], ["O", 0.442, 0.7507, 0.8221], ["O", 0.6242, 0.2739, 0.9473], ["O", 0.858, 0.0702, 0.3082], ["O", 0.6719, 0.0454, 0.9267], ["Si", 0.5826, 0.586, 0.5769], ["O", 0.3167, 0.3468, 0.3893], ["O", 0.7203, 0.4611, 0.0305], ["Si", 0.5525, 0.8412, 0.1355], ["Zr", 0.8974, 0.8322, 0.0263], ["O", 0.3528, 0.0251, 0.1676], ["O", 0.0455, 0.4905, 0.2648], ["O", 0.3145, 0.3975, 0.6289], ["O", 0.7309, 0.6578, 0.4055], ["N", 0.5243, 0.3439, 0.5321]]}, "structure_after_r2scan": {"lattice_angstrom": [[11.557, -0.116, 0.212], [-0.116, 11.623, 0.339], [0.212, 0.339, 11.127]], "sites_fractional": [["N", 0.2656, 0.9923, 0.9639], ["O", 0.9226, 0.3923, 0.6592], ["O", 0.0678, 0.1895, 0.7451], ["N", 0.5917, 0.9873, 0.1581], ["Si", 0.8613, 0.5135, 0.6144], ["Si", 0.3525, 0.0969, 0.8873], ["Si", 0.6759, 0.7073, 0.9721], ["Si", 0.4689, 0.5399, 0.0762], ["N", 0.6887, 0.4231, 0.3807], ["O", 0.2617, 0.1024, 0.4179], ["O", 0.0013, 0.9132, 0.2032], ["Si", 0.1085, 0.2302, 0.1844], ["O", 0.5931, 0.719, 0.6181], ["O", 0.5783, 0.6271, 0.0378], ["Si", 0.4878, 0.306, 0.937], ["Si", 0.3611, 0.1576, 0.1437], ["Si", 0.4721, 0.6419, 0.3193], ["O", 0.8311, 0.2783, 0.0746], ["O", 0.0217, 0.7216, 0.0768], ["Si", 0.9306, 0.968, 0.5336], ["O", 0.0377, 0.0432, 0.5708], ["Si", 0.9481, 0.3474, 0.0132], ["O", 0.0328, 0.1244, 0.1349], ["Si", 0.4496, 0.3899, 0.6597], ["O", 0.4637, 0.4171, 0.0163], ["N", 0.8978, 0.6349, 0.6754], ["Si", 0.9502, 0.2711, 0.7427], ["O", 0.4653, 0.1757, 0.2419], ["O", 0.8415, 0.7791, 0.249], ["O", 0.6201, 0.9001, 0.7423], ["N", 0.6719, 0.8381, 0.0305], ["O", 0.9076, 0.8831, 0.6584], ["O", 0.6701, 0.6987, 0.8291], ["Si", 0.0574, 0.5564, 0.3915], ["O", 0.9063, 0.5312, 0.453], ["N", 0.2257, 0.7707, 0.9323], ["N", 0.0755, 0.3402, 0.0893], ["O", 0.707, 0.8944, 0.3828], ["O", 0.9509, 0.3207, 0.8755], ["Si", 0.9292, 0.0354, 0.1733], ["Si", 0.3273, 0.9782, 0.4394], ["Si", 0.5961, 0.0258, 0.7928], ["O", 0.6398, 0.107, 0.3592], ["Zr", 0.2108, 0.0987, 0.6322], ["N", 0.2518, 0.2237, 0.2067], ["O", 0.331, 0.979, 0.5822], ["O", 0.2416, 0.8781, 0.3938], ["N", 0.5742, 0.7512, 0.2586], ["Si", 0.7505, 0.0288, 0.3882], ["O", 0.4643, 0.0302, 0.8358], ["Si", 0.3741, 0.7428, 0.9442], ["Si", 0.6986, 0.327, 0.0675], ["Zr", 0.5226, 0.3706, 0.3259], ["O", 0.0823, 0.2423, 0.3288], ["N", 0.8058, 0.0441, 0.5239], ["O", 0.6342, 0.1155, 0.6831], ["O", 0.2969, 0.1547, 0.7693], ["O", 0.4691, 0.3261, 0.794], ["Si", 0.5365, 0.0579, 0.2796], ["Si", 0.7817, 0.534, 0.3671], ["O", 0.8008, 0.6669, 0.0213], ["Si", 0.8236, 0.5403, 0.0849], ["O", 0.6232, 0.3175, 0.1902], ["Si", 0.1724, 0.9088, 0.8899], ["O", 0.8171, 0.5562, 0.2268], ["O", 0.494, 0.5228, 0.6784], ["N", 0.9492, 0.4932, 0.0373], ["O", 0.1782, 0.2602, 0.5227], ["Si", 0.5751, 0.769, 0.749], ["O", 0.5159, 0.5931, 0.4509], ["N", 0.3984, 0.1916, 0.9935], ["N", 0.0772, 0.7077, 0.344], ["Si", 0.7635, 0.1457, 0.6246], ["Si", 0.7088, 0.7722, 0.3231], ["O", 0.0386, 0.9283, 0.9483], ["O", 0.3399, 0.69, 0.3334], ["Si", 0.6689, 0.3728, 0.5271], ["O", 0.4541, 0.9748, 0.3708], ["N", 0.2197, 0.8082, 0.1645], ["O", 0.1727, 0.5738, 0.0959], ["O", 0.371, 0.6138, 0.0065], ["Si", 0.972, 0.8109, 0.3099], ["Si", 0.2229, 0.7668, 0.3152], ["Si", 0.8879, 0.7569, 0.7291], ["Si", 0.067, 0.4818, 0.1275], ["Si", 0.1605, 0.7126, 0.0677], ["Si", 0.3098, 0.9135, 0.0897], ["N", 0.4298, 0.8336, 0.0514], ["N", 0.8602, 0.1551, 0.7312], ["N", 0.1467, 0.9616, 0.7512], ["Zr", 0.9869, 0.023, 0.7805], ["Si", 0.6977, 0.987, 0.0396], ["O", 0.7541, 0.2673, 0.5491], ["N", 0.7114, 0.498, 0.5981], ["Si", 0.2207, 0.2328, 0.3688], ["N", 0.4712, 0.5245, 0.2305], ["N", 0.1519, 0.504, 0.4818], ["O", 0.9456, 0.878, 0.4301], ["O", 0.8805, 0.8066, 0.8585], ["N", 0.8397, 0.0003, 0.0649], ["Si", 0.235, 0.3943, 0.5114], ["O", 0.4489, 0.7544, 0.8175], ["O", 0.6241, 0.2769, 0.9601], ["O", 0.8544, 0.066, 0.291], ["O", 0.6727, 0.0467, 0.9095], ["Si", 0.585, 0.5858, 0.5806], ["O", 0.3164, 0.3473, 0.3881], ["O", 0.7226, 0.4634, 0.0321], ["Si", 0.5521, 0.8438, 0.1321], ["Zr", 0.9011, 0.8295, 0.0374], ["O", 0.3446, 0.0168, 0.1725], ["O", 0.0364, 0.4905, 0.2691], ["O", 0.3144, 0.3992, 0.6283], ["O", 0.732, 0.6592, 0.41], ["N", 0.5255, 0.3432, 0.5373]]}, "run_times": ["r²SCAN and HSE06 on the channel's crystal in our DFT code (8 atoms): 8 s on 16 vCPUs (Intel Xeon).", "melt, quench and vibrations of the glass with PET-MAD, 6 runs (115 atoms): 2,120 to 2,953 s each on 4 vCPUs (AMD EPYC).", "r²SCAN relaxation of the glass in our DFT code, 5 runs (115 atoms): 186 to 619 s each on 16 vCPUs (Intel Xeon).", "levels of the glass in our DFT code, once with HSE06 and twice with dielectric-dependent PBE0, 5 runs (115 atoms): 243 to 343 s each on 16 vCPUs (Intel Xeon).", "r²SCAN relaxation of the glass in our DFT code, with no result: 742 s on 16 vCPUs (Intel Xeon).", "melt and quench of the insulator on the channel with PET-MAD, 10 runs (288 atoms): 856 to 1,780 s each on 16 vCPUs (AMD EPYC, Intel Xeon).", "r²SCAN relaxation of the stack in our DFT code, 10 runs (384 atoms): 138 to 563 s each on 16 vCPUs (AMD EPYC, Intel Xeon)."]}